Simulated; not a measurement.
{"formula": "MgAl2O4", "space_group": "Fd-3m", "property": "point defect", "of": {"defect": "Mg on Al's site"}, "method": {"name": "DD-RSH-CAM supercell at one k-point, with the atoms relaxed from where r²SCAN left them after a search in PBEsol, and corrected for its size, with r²SCAN's changes of energy in a larger supercell of 182 atoms", "program": "VASP 6.6.1, with our DFT code for the band gap and the permittivities, and pydefect 0.10.1 for the correction", "known_error": "This sort of defect wasn't checked systematically, but donors' levels deeper than 0.1 eV were 0.4 eV from measured ones on average, and anion vacancies' 0.2 eV; those tests had no larger supercell and no relaxation in the hybrid."}, "notes": ["Charges from +1 to −1 were calculated, in a supercell of 84 atoms whose images lie 9.9 Å apart. There, at one mean-value k-point, away from Γ, VASP relaxed eleven defect structures with PBEsol, and then, with r²SCAN, the best at each charge that the defect held. A relaxation stops, often at its first step in the second functional, once it is predicted to gain under 4 meV more in the first or 8 meV in the second, and that gain is counted. One that runs out of steps may have up to 50 meV left. The size correction (after Kumagai and Oba) uses a static permittivity of 7.9.", "This Mg has no valence electron left to give once the defect's charge is −1, so at +1 the further holes are on the host's atoms, some of which may have formed a new bond. Only the nearest neighbours are listed, so longer bonds may be left out.", "The remaining notes are on the crystal's structure and ground state.", "The gap in r²SCAN is typically 20 to 30% too narrow, by our tests."], "caution": "Some of these results are doubtful; see the notes after them.", "values": {"host_band_gap_eV": 9.3, "stable_charges": [1, 0, -1], "further_charges_may_be_stable": true, "transition_levels": [{"charges": "+1/0", "above_valence_band_eV": 1.92, "below_conduction_band_eV": 7.38}, {"charges": "0/-1", "above_valence_band_eV": 2.41, "below_conduction_band_eV": 6.89}], "capture_of_a_carrier": {"charge_before": 0, "captures": "electron", "zero_phonon_line_eV": 6.89, "relaxation_energy_eV": 1.72, "mean_phonon_energy_meV": 71, "huang_rhys_factor": 24.2, "classical_barrier_to_nonradiative_capture_eV": 3.9, "emission_peak_if_radiative_eV": 5.17, "emission_width_at_300_K_eV": 0.88}}, "structure": {"origin_choice": 2, "cell": {"a": 8.085}, "sites": [["Mg", "8a", 0.125, 0.125, 0.125], ["Al", "16d", 0.5, 0.5, 0.5], ["O", "32e", 0.2636, 0.2636, 0.2636]], "relaxed_in": "r²SCAN", "starting_structure": "a measured one from the Crystallography Open Database"}, "ground_state": {"method": "r²SCAN", "program": "our DFT code", "energy_above_hull_meV_per_atom": 0, "magnetic_order": "none"}, "notes_on_the_results": {"notes": ["VASP then relaxed the perfect cell and four of the defect's structures in DD-RSH-CAM, on the same lattice. The perfect cell's atoms moved by up to 0.01 Å, which gained 0.04 eV, and the defect's structures were given the same moves beforehand. The valence-band top is the perfect cell's highest level, moved by r²SCAN's step from its k-point to the true top. The gap of 9.30 eV is DD-RSH-CAM's by our DFT code on r²SCAN's structure, less the 0.02 eV by which relaxing narrowed it at the cell's k-point. DD-RSH-CAM's share of exact exchange falls from 100% at short range to 34% at long range, which is the inverse of the crystal's electronic permittivity, and is half way between at 0.3 Å.", "With r²SCAN, VASP also relaxed the states that are stable or nearly so in a larger supercell, of 182 atoms whose images lie 12.8 Å apart, and corrected them likewise. That changed their energies by −0.01 eV at 0 and −0.04 eV at −1. DD-RSH-CAM wasn't run in that cell, and its energies at those charges are given the same changes.", "As the Fermi level rises through the gap, the defect's charge goes from +1 to 0, then −1. (+1/0) lies 1.92 eV above the valence-band top and 7.38 eV below the conduction-band bottom. (0/−1) lies 2.41 eV above the valence-band top and 6.89 eV below the conduction-band bottom.", "Counting from the valence-band top, the study from r²SCAN's energies, in HSE06's gap of 7.2 eV, has (0/−1) at 1.67 eV. That puts (0/−1) 5.51 eV below HSE06's conduction-band bottom. That study's energy at a charge of 0 isn't plain r²SCAN's, whose self-interaction tends to spread a carrier. The trapped hole's energy is taken from its orbital, as calculated in the same structure without that carrier.", "At a charge of −1, it has 6 O at 2.05 Å, where Al had 6 O at 1.91 Å. At a charge of 0, with one unpaired electron and 83% of the atoms' spin on one O, it has 6 O at 1.94 to 2.37 Å, where Al had 6 O at 1.91 Å. At a charge of +1, it has 6 O at 1.93 to 2.05 Å, where Al had 6 O at 1.91 Å, and 2 O atoms have moved 0.8 Å off their sites.", "The defect's own relaxation in DD-RSH-CAM gained 0.08 eV at +1, 0.06 eV at 0 and 0.00 eV at −1. With self-interaction taken out, the study in r²SCAN traps a hole 1.67 eV from the valence-band top, at a charge of 0. Methods can differ by half an eV or more on such a carrier, even on one structure.", "At a charge of 0 the defect can capture an electron from the conduction-band bottom, which frees 6.89 eV. The atoms then move, by 1.8 amu^½ Å in mass-weighted distance, and give 1.72 eV to phonons, so the emission peaks at 5.17 eV. Of that relaxation, 0.44 eV is the correction for the cell's size, mostly for the ions' polarisation beyond it. The motion and its forces are only those within the cell. By the forces that set off that motion, the phonons' mean energy is 71 meV, and so the Huang–Rhys factor is 24. That makes the band 0.82 eV wide at half its height in the cold, and 0.88 eV at 300 K. The two states' parabolas cross 3.9 eV up, which is the classical barrier to capture without light. Any error in DD-RSH-CAM's gap passes into these energies. Stiff modes rule the phonons' mean energy, so the Huang–Rhys factor is a lower bound. This hybrid's light wasn't checked against measurement.", "No starting structure put a second hole into the first one's distortion, so a state with two may lie lower than any here, which would deepen its level or add one.", "In the study in r²SCAN, the last hole at a charge of +1 is bound hardly more deeply, if at all, than one that traps itself in the perfect crystal, which gains 0.67 eV with its self-interaction avoided. So it may belong or pass to the host, and that charge may not be stable. In our tests on nine oxides of Zn, Cd or main-group metals, DD-RSH-CAM's gap was always wider than the measured one, by 0.7 eV on average. So this gap may be too wide, and levels may lie nearer one edge or both than is given."]}, "run_times": {"this_property": ["Our DFT code, r²SCAN DFPT permittivity and Born charges with their ground state (14 atoms, 4×4×4 k-mesh, 4×4×4 k-mesh for the density and further k-points of its own for the field's response): 6 s on 4 vCPUs (Intel Xeon 6975P-C).", "Our DFT code, RPA@r²SCAN dielectric matrix at one q-point with its ground state (14 atoms, 4 k-points, 1,186 empty bands, 150 eV screening cutoff): 5 s on 16 vCPUs (AMD EPYC).", "Our DFT code, DD-RSH-CAM single point (14 atoms, 4×4×4 k-mesh): 6 s on 16 vCPUs (AMD EPYC).", "Our DFT code, DD-RSH-CAM's screened stand-in single point with band energies (14 atoms, 4×4×4 k-mesh, bands at 1 k-point): 36 s on 16 vCPUs (Intel Xeon).", "Our DFT code, r²SCAN single point (14 atoms, 4×4×4 k-mesh): 5 s on 4 vCPUs (AMD EPYC).", "Our DFT code, HSE06 single point with band energies (14 atoms, 4×4×4 k-mesh, bands at 1 k-point): 14 s on 16 vCPUs (AMD EPYC).", "Our DFT code, r²SCAN single point with band energies (14 atoms, 5×5×5 k-mesh, bands at 4 k-points): 4 s on 4 vCPUs (AMD EPYC).", "Our DFT code, r²SCAN DFPT Γ-point phonons, permittivity and Born charges with their ground state (14 atoms, 4×4×4 k-mesh, 4×4×4 k-mesh for the density and further k-points of its own for the field's response): 30 s on 4 vCPUs (AMD EPYC).", "pydefect, finite-size charge corrections, 22 runs: 2 to 5 s each on 4 vCPUs (AMD EPYC), summing to 51 s.", "Its runs, timed or not, include those on the perfect crystal, and the semilocal search for the defect's structures."]}}